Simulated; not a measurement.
{"formula": "W3Mo2Cr", "space_group": "Cmmm", "property": "magnetic ground state among collinear orders", "method": {"name": "r²SCAN", "program": "dft", "known_error": "On metals of V to Ni other than oxides and halides in our tests, it told rightly whether a magnet has a net moment or is an antiferromagnet in 82 of 96, made strong magnets' net moments 14% too large on average, and gave moments to 13 of 22 that have no magnetic order. Its competing phases and elements may have used any of our builds. Put on one zero, their energies agreed within 0.13 meV per atom in nine of ten, but about one magnetic run in fifty ended in another state."}, "notes": ["The moments are spins alone, and a site's is that within a sphere whose radius is about 0.4 of its atom's shortest bond.", "A label such as W1 counts that element's sites, in the structure's order.", "The values with spin–orbit coupling rest on a further run, with no atom moved and the spins started along c. All the others leave it out.", "Moments that are too large can reverse the polarisation's sign, as they do in iron.", "r²SCAN puts the magnetic metals Cr, Fe and Co too low in energy beside many of their compounds, so one that has been made can seem unstable, most of all where that element is among its competing phases.", "In our tests r²SCAN made most magnetic metals' net moments too large, a few by over half. A weak moment can be several times too large, and even a large one may not be real."], "caution": "Some of these results are doubtful; see the notes after them.", "values": {"magnetic_order": "ferromagnetic", "kind_of_order_is_decided_in_this_method": false, "net_moment_μB_per_formula_unit": 0.18, "magnetisation_T": 0.023, "site_moments_μB": {"W1": -0.05, "W2": -0.07, "Mo1": 0.07, "Mo2": 0.06, "Mo3": 0.07, "Cr": 0.28}, "spin_polarisation_at_fermi_level_percent": -1, "with_spin_orbit": {"sizes_of_spin_moments_μB": {"Cr": 0.31}, "net_spin_moment_μB_per_formula_unit": 0.22}, "without_it_on_the_same_k_points": {"sizes_of_spin_moments_μB": {"Cr": 0.27}, "net_spin_moment_μB_per_formula_unit": 0.19}, "list_of_orders": [{"order": "parallel spins", "energy_meV_per_magnetic_atom": -2.2}, {"order": "no moments", "energy_meV_per_magnetic_atom": 0}]}, "structure": {"cell": {"a": 4.403, "b": 13.223, "c": 6.225}, "sites": [["W", "4k", 0, 0, 0.2535], ["W", "8n", 0, 0.3313, 0.2566], ["Mo", "2b", 0.5, 0, 0], ["Mo", "2c", 0.5, 0, 0.5], ["Mo", "4i", 0, 0.1669, 0], ["Cr", "4j", 0, 0.1679, 0.5]], "relaxed_in": "r²SCAN", "starting_structure": "a calculated one from the Alexandria database"}, "ground_state": {"method": "r²SCAN", "program": "dft", "energy_above_hull_meV_per_atom": 82}, "notes_on_the_results": {"notes": ["By their coarse meshes of k-points, the list's energies can be several meV off.", "The polarisation is averaged over about 0.1 eV, and is negative since it favours the minority spin.", "The magnetic order is undecided, since the lowest states are too close to rank with confidence. The values are for one of them. DFT often gives a metal weak moments that the real one lacks, so this one's may not be real.", "This is the lowest state found from 18 collinear starts. The list's distances and energies, per Cr, are from rougher runs with fewer k-points, on the structure relaxed from parallel spins. With the two compared states relaxed and with the full k-points, the best other state lies 2.6 meV per Cr higher.", "Its states at the Fermi level have no value with spin–orbit coupling, since the ground state and the further runs with it and without it don't all have the same net moment, which may or may not be the coupling's doing."]}}